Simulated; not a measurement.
{"formula": "Na3Ac3US8", "space_group": "R-3m", "property": "refractive index and optical absorption", "method": {"name": "r²SCAN+rVV10 by independent particles, moved to HSE06's gap, without excitons, local fields, phonons or spin–orbit coupling", "program": "dft", "known_error": "We have no test on magnets, and in our tests on 54 other crystals with direct gaps over 1.2 eV, it missed the refractive index measured below the gap by 3% on average."}, "notes": ["Spin–orbit coupling, which is left out, splits a partly filled f shell, and may change the gap and this spectrum markedly.", "The onsets share the error of HSE06's gap. We have no test on such magnets, and in our tests on four magnetic dioxides of actinides HSE06 missed the measured gap by 0.3 eV on average.", "Coordinates of k are in the reciprocal axes of the conventional cell.", "The remaining notes are on the crystal's structure and ground state.", "A partly filled 5f shell has several states in r²SCAN, and a calculation can end in one that is up to 0.1 eV per atom above the lowest, with another gap and another ranking of the magnetic orders.", "The ground state's moments on uranium are the spins alone, without the orbital moments that spin–orbit coupling brings. The real moments on uranium, and their order, may be quite different, or they may vanish.", "r²SCAN puts the filled 5f levels of uranium too high and the empty ones too low, so the real gap may be much wider than r²SCAN's.", "r²SCAN+rVV10 can choose the wrong magnetic order, or give one to a crystal that really has none."], "caution": "Some of these results are doubtful; see the notes after them.", "structure": {"cell": {"a": 8.635, "c": 19.395}, "sites": [["Na", "9d", 0.5, 0, 0.5], ["Ac", "9e", 0.5, 0, 0], ["U", "3a", 0, 0, 0], ["S", "6c", 0, 0, 0.2508], ["S", "18h", 0.1536, 0.8464, 0.0768]], "relaxed_in": "r²SCAN+rVV10", "starting_structure": "a calculated one from the Alexandria database"}, "values": {"refractive_index_at_long_wavelengths": 2.06, "electronic_permittivity": 4.25, "refractive_index_at_589_nm": 2.13, "refractive_index_at_589_nm_by_polarisation": {"across c": 2.18, "along c": 2.01}, "birefringence_at_long_wavelengths": 0.145, "birefringence_at_589_nm": 0.175, "abbe_number": null, "onset_of_direct_absorption_at_1_per_μm_eV": 2.74, "onset_above_band_gap_eV": 0.05, "onset_of_direct_absorption_at_10_per_μm_eV": 4.64, "direct_absorption_at_589_nm_per_μm": 0, "efficiency_of_an_ideal_solar_cell_0.5_μm_thick_by_direct_absorption_percent": 5.7}, "ground_state": {"method": "r²SCAN+rVV10", "program": "dft", "energy_above_hull_meV_per_atom": 77, "magnetic_order": "ferromagnetic", "kind_of_order_is_decided_in_this_method": false}, "notes_on_the_results": {"notes": ["Every transition is moved up by 1.97 eV, which makes the least direct gap 2.71 eV, as in HSE06. That is also its band gap, to within 0.02 eV.", "The transition across r²SCAN+rVV10's least direct gap, at the zone-boundary point k = (0.5, 0, 0.5), is forbidden or nearly so: its Kane energy 2|p|²/m is under 0.01 eV. No transition at that point up to 3.0 eV higher has a mean Kane energy of 1 eV.", "Some polarisation reaches 1 per μm at 2.72 eV, but from 3.10 to 3.32 eV none does, and only at 4.34 eV do they all. By axis, it is first reached at 2.73 eV across c and 4.28 eV along c. In between, the strongest absorption falls back to 0.20 per μm, at 3.27 eV.", "Up to 10 eV, the mean ε₂, smoothed by 0.1 eV, has peaks of 0.38 at 2.9 eV, 1.0 at 4.9 eV, 4.9 at 6.4 eV and 7.2 at 8.3 eV.", "The mean index rises by 0.0651 from 656 to 486 nm, for an Abbe number of 17.3, which doesn't count, since the crystal absorbs at or near those wavelengths.", "Sunlight (AM1.5G) offers 4.0 mA/cm² above the band gap of 2.69 eV, of which a film 500 nm thick on a mirror, with no reflection at its front, absorbs 2.6. With only the radiative loss of a perfect absorber with that gap, a film's efficiency would be 5.7%. That is as uncertain as the absorption near the edge.", "The shift exceeds the gap that it corrects, so the strength of the absorption near the edge is uncertain. Where that absorption is strong, the index is uncertain too, even at long wavelengths. In a magnet one shift for all transitions is crude, and those within an ion's own shell, which colour many such crystals, are missing. Its magnetic order, with its orbitals, has less symmetry than the given structure, and so adds to any difference between polarisations. Domains, or warmth, would average that part out. With uranium, spin–orbit coupling could lower the edge by anything from almost nothing to about 1.2 eV, and no value from this spectrum is corrected for that. If p, d or f levels of uranium form a band edge, spin–orbit coupling mixes them, which can brighten a weak or forbidden transition, though not one that parity forbids, and can shrink the spread between polarisations. r²SCAN+rVV10 misplaces the f levels of uranium, so the transitions from or to them are unreliable.", "The order of its spins splits polarisations that the given structure makes alike, so the spread of the onsets is unsure, and the birefringence may owe something to that order.", "A weaker band lies below the main absorption, and the onset at 1 per μm may be either's.", "The remaining notes are on the crystal's structure and ground state.", "The magnetic order is undecided, since the lowest states are too close to rank with confidence.", "A distortion to a lower symmetry shifts atoms by up to 0.01 Å, which is averaged out in the structure that is given."]}, "run_times": {"this_property": ["HSE06 single point with band energies, with its SCF unconverged, 2 runs (15 atoms, 16 k-points, bands at 3 k-points, spin-polarised): 87 s to 2.5 min each on 32 vCPUs (Intel Xeon).", "PBEsol+U single point, 2 runs (15 atoms, 9 k-points, spin-polarised): 27 s to 3.3 min each on 4 vCPUs (Intel Xeon).", "PBEsol+U search for the lowest filling of the orbitals (15 atoms, 9 k-points, spin-polarised, light settings): 5.4 min on 4 vCPUs (Intel Xeon).", "HSE06 single point with band energies (15 atoms, 16 k-points, bands at 3 k-points, spin-polarised): 12 min on 32 vCPUs (Intel Xeon).", "r²SCAN+rVV10 single point with independent-particle optics, 2 runs (15 atoms, 105 k-points, spin-polarised): 3.5 min (1 k-point for the optics, 72 empty bands) and 26 min (123 empty bands, k·p interpolation between the k-points) on 16 vCPUs (Intel Xeon).", "Together these used 17 vCPU-hours."]}}